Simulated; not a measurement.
{"formula": "Li6Y(BO3)3", "space_group": "P2_1/c", "property": "relaxed structure and formation energy", "method": {"name": "r²SCAN", "program": "dft", "known_error": "On oxides and halides in our tests, it missed measured formation enthalpies by 0.07 eV per atom and volumes by 1% on average. Its competing phases and elements may have used any of our builds. Put on one zero, their energies agreed within 0.13 meV per atom in nine of ten, but about one magnetic run in fifty ended in another state."}, "notes": ["A learned potential took the relaxation's first steps, and DFT finished it. No distortion of lower symmetry was looked for, except any that an order of spins or orbitals brings, so the crystal may be unstable against one.", "The hull is built from a list of measured and predicted phases of these elements, in the same method. Most of those were relaxed by a learned potential and then loosely by DFT, which in a few left the potential's cell as it was.", "In our tests the cohesive energies of 22 transition metals missed by 0.4 eV per atom on average, and a compound carries its elements' errors in proportion.", "A label such as Li1 counts that element's sites, in the structure's order.", "The formation energy is relative to bcc Li, hcp Y (ferromagnetic in r²SCAN, unlike the real metal; the moments lower that metal by about 40 meV per Y atom), α-rhombohedral B and O₂ molecules.", "Our list of phases has no other structure of this formula, so none was compared.", "The gap in r²SCAN is typically 20 to 30% too narrow, by our tests."], "values": {"formation_energy_eV_per_atom": -2.671, "energy_above_hull_meV_per_atom": 5, "cohesive_energy_eV_per_atom": 5.71, "band_gap_eV": 5.42, "gap_is_direct": true, "least_direct_gap_eV": 5.42, "density_g_per_cm3": 2.73, "volume_Å3_per_atom": 9.84, "magnetic_order": "none", "dimensions_of_bonding": 3, "is_polar": false, "nearest_neighbours_Å": {"B–O": 1.35, "Li–O": 1.84, "Y–O": 2.29}, "neighbours": {"Li1": "4 O at 1.89 to 2.09 Å [LiO₄, with angles of 71 to 125°]", "Li2": "5 O at 1.98 to 2.15 Å [distorted LiO₅ trigonal bipyramid]", "Li3": "6 O (5 at 1.92 to 2.37 and 1 at 2.72 Å) and 5 Li at 2.64 to 2.81 Å [2 more O at 3.24 to 3.34 Å]", "Li4": "5 O at 1.94 to 2.28 Å [distorted LiO₅ trigonal bipyramid]", "Li5": "5 O (4 at 1.89 to 2.21 and 1 at 2.56 Å) [distorted LiO₅ square pyramid]", "Li6": "4 O at 1.84 to 1.94 Å [LiO₄, with angles of 94 to 138°]", "Y": "8 O at 2.29 to 2.52 Å", "B1, B2 and B3": "3 O at 1.35 to 1.39 Å", "O1": "1 B at 1.36 Å and 4 Li (3 at 1.89 to 2.06 and 1 at 2.37 Å)", "O2, O4 and O5": "1 B at 1.38 to 1.39 Å, 3 Li at 1.84 to 2.15 Å and 1 Y at 2.36 to 2.41 Å", "O3 and O8": "1 B at 1.35 to 1.37 Å and 4 Li at 1.87 to 2.28 Å", "O6": "1 B at 1.38 Å, 2 Li at 2.05 and 2.72 Å and 2 Y at 2.29 and 2.35 Å", "O7": "1 B at 1.38 Å, 4 Li (2 at 1.91 to 1.94, 1 at 2.24 and 1 at 2.56 Å) and 1 Y at 2.38 Å", "O9": "1 B at 1.39 Å, 2 Li at 2.09 and 2.21 Å and 2 Y at 2.33 and 2.52 Å"}, "shortest_distances_of_other_pairs_Å": {"Li–Li": 2.29, "Li–B": 2.35, "Y–B": 2.79, "Li–Y": 3.16, "Y–Y": 3.85}, "lowest_mixture_of_other_formulas": [{"formula": "Li3Y(BO3)2", "space_group": "P2_1/c", "share_of_atoms": 0.632, "formation_energy_eV_per_atom": -2.825, "structure_is_from": "OQMD"}, {"formula": "Li3BO3", "space_group": "P2_1/c", "share_of_atoms": 0.368, "formation_energy_eV_per_atom": -2.42, "structure_is_from": "the Materials Project"}], "energy_above_that_mixture_meV_per_atom": 5}, "measured": ["Measured at an unlisted temperature: a = 7.157 Å, b = 16.378 Å, c = 6.623 Å and β = 105.32° (Jiegon Huaxue 8, 215, 1989; COD 1510933). The relaxed volume is 0.1% smaller. In the measured cell, the relaxed fractional coordinates put every atom within 0.04 Å of its measured place.", "Measured: volume 9.85 Å³/atom (diffraction)."], "structure": {"cell": {"a": 7.163, "b": 16.329, "c": 6.627, "beta": 105.3}, "sites": [["Li", "4e", 0.0461, 0.0299, 0.1705], ["Li", "4e", 0.0604, 0.7047, 0.0466], ["Li", "4e", 0.1935, 0.5345, 0.0558], ["Li", "4e", 0.2148, 0.2057, 0.8659], ["Li", "4e", 0.3635, 0.0527, 0.9175], ["Li", "4e", 0.4291, 0.0035, 0.3238], ["Y", "4e", 0.4196, 0.69, 0.8476], ["B", "4e", 0.0594, 0.615, 0.689], ["B", "4e", 0.2138, 0.1208, 0.4993], ["B", "4e", 0.4151, 0.635, 0.3382], ["O", "4e", 0.0358, 0.0881, 0.4136], ["O", "4e", 0.0771, 0.6981, 0.7283], ["O", "4e", 0.1075, 0.0783, 0.9241], ["O", "4e", 0.2228, 0.5681, 0.771], ["O", "4e", 0.2396, 0.2026, 0.5566], ["O", "4e", 0.3513, 0.6851, 0.1656], ["O", "4e", 0.3804, 0.0739, 0.5392], ["O", "4e", 0.4112, 0.5524, 0.3236], ["O", "4e", 0.493, 0.6734, 0.5286]], "relaxed_in": "r²SCAN", "before_relaxation": {"source": "a measured one from the Crystallography Open Database", "space_group": "P2_1/c", "cell": {"a": 7.157, "b": 16.378, "c": 6.623, "beta": 105.32}, "sites": [["Li", "4e", 0.05, 0.0304, 0.175], ["Li", "4e", 0.062, 0.7055, 0.048], ["Li", "4e", 0.194, 0.5361, 0.059], ["Li", "4e", 0.212, 0.205, 0.867], ["Li", "4e", 0.362, 0.0519, 0.917], ["Li", "4e", 0.428, 0.0045, 0.327], ["Y", "4e", 0.42, 0.6901, 0.8455], ["B", "4e", 0.06, 0.6148, 0.688], ["B", "4e", 0.215, 0.1201, 0.497], ["B", "4e", 0.417, 0.6356, 0.339], ["O", "4e", 0.0361, 0.0887, 0.4133], ["O", "4e", 0.0794, 0.6978, 0.7262], ["O", "4e", 0.1078, 0.0789, 0.9242], ["O", "4e", 0.2218, 0.5685, 0.7702], ["O", "4e", 0.24, 0.203, 0.5556], ["O", "4e", 0.3528, 0.6847, 0.1662], ["O", "4e", 0.3773, 0.0745, 0.54], ["O", "4e", 0.4127, 0.5528, 0.3231], ["O", "4e", 0.4913, 0.6737, 0.5265]]}}, "notes_on_the_results": {"notes": ["Through its 4 to 6 O, each Li shares edges with 2 to 6 Li, 0 to 2 Y and 0 to 2 B, and corners with 3 to 7 Li (Li–O–Li 88 to 172°), 1 to 2 Y and 2 to 4 B. Through its 8 O, Y shares edges with 7 Li, 2 Y and 3 B, and corners with 7 Li and 2 B. Through its 3 O, B1 shares edges with 2 Li and 1 Y, and corners with 6 Li. Through its 3 O, B2 shares edges with 2 Li and 1 Y, and corners with 7 Li. Through its 3 O, B3 shares edges with 2 Li and 1 Y, and corners with 4 Li and 2 Y.", "The relaxed crystal is itself among the listed phases, one from the Materials Project, and the Materials Project or the COD lists a sample in its space group.", "No moments survive from a start with parallel spins.", "The band gap is direct, at Γ."]}, "run_times": {"relaxation_and_ground_state": ["The learned potential PET-MAD, first guess at the structure, which DFT may not use (76 atoms): 27 s on 4 vCPUs (AMD EPYC).", "r²SCAN single point, 2 runs (76 atoms): 20 s (16 k-points, spin-polarised) and 22 s (60 k-points) on 16 vCPUs (AMD EPYC).", "r²SCAN relaxation (76 atoms, 16 k-points, 6 steps): 28 s on 16 vCPUs (AMD EPYC).", "r²SCAN single point with band energies, 2 runs (76 atoms, 16 k-points): 13 s (bands at 5 k-points) and 27 s (bands at 48 k-points) on 16 vCPUs (AMD EPYC).", "Together these used 31 vCPU-minutes."]}}